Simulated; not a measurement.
{"formula": "Zn3P2", "space_group": "P4_2/nmc", "property": "the elastic constants, and the bulk, shear and Young's moduli, in a hybrid", "method": {"name": "small strains in a hybrid, starting from the crystal as relaxed in PBE0", "program": "dft", "run_in": "PBE0", "as_run": ["The DFT code strained the relaxed crystal in PBE0. Its stresses are corrected for a coarse k-mesh by runs of r²SCAN."], "in_general": "The crystal is strained slightly along each independent direction, in the hybrid that relaxed it and its own magnetic order. Each cell's atoms are relaxed on a coarse k-mesh, and r²SCAN's change of stress on a fine one corrects for that, except in a magnetic or correlated insulator, or where a strain nearly closes r²SCAN's gap. The moduli are Hill's means at 0 K. The DFT code relaxes the crystal and each strained cell's atoms, and gives the stresses. Our own scripts combine them and fit the constants."}, "notes": ["The DFT code strained the relaxed crystal in PBE0. Its stresses are corrected for a coarse k-mesh by runs of r²SCAN."], "values": {"bulk_modulus_in_GPa": 69, "shear_modulus_in_GPa": 39, "Young's_modulus_in_GPa": 98}, "structure": {"origin_choice": 2, "cell": {"a": 8.087, "c": 11.397}, "sites": [["Zn", "8g", 0.25, 0.0339, 0.1347], ["Zn", "8g", 0.25, 0.5031, 0.3974], ["Zn", "8g", 0.25, 0.5339, 0.8564], ["P", "4c", 0.75, 0.25, 0.003], ["P", "4d", 0.25, 0.25, 0.4949], ["P", "8f", 0.0044, 0.9956, 0.25]], "relaxed_in": "PBE0", "starting_structure": "a measured one from the Crystallography Open Database"}, "notes_on_the_results": {"notes": ["Elastic constants in GPa (atoms relaxed under strains of about 1%, x along a and y in the plane of a and b): C₁₁ = 132, C₁₂ = 29.1, C₁₃ = 47.9, C₃₃ = 110, C₄₄ = 42.0, C₆₆ = 31.4.", "A polycrystal, by Hill's mean: bulk modulus 69.2 GPa, shear modulus 39.0 GPa, Young's modulus 98.5 GPa, Poisson's ratio 0.26.", "Held at the hybrid's lattice and not its own, and with its atoms relaxed, r²SCAN gives a bulk modulus of 66.7 GPa and a shear modulus of 38.1 GPa."]}, "run_times": {"this_calculation": ["r²SCAN relaxation in a fixed cell for the elastic constants, 5 runs (40 atoms, 72 k-points): from 1.7 min (4 steps) to 3.5 min (7 steps) on 16 vCPUs (AMD EPYC), summing to 12 min.", "PBE0 relaxation in a fixed cell for the elastic constants, 4 runs (40 atoms, 4 k-points): from 6.5 min (7 steps) to 13 min (6 steps) on 16 vCPUs (AMD EPYC), summing to 40 min.", "r²SCAN single point for the elastic constants, 4 runs (40 atoms, 4 k-points): 13 to 20 s each on 4 vCPUs, summing to 73 s.", "r²SCAN single point for the elastic constants, 4 runs (40 atoms, 72 k-points): 20 to 43 s each on 16 vCPUs, summing to 1.9 min.", "Together these used 14 vCPU-hours."]}}